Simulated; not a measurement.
{"formula": "La3Rh3Ga", "space_group": "Cmcm", "property": "relaxed structure and formation energy", "method": {"name": "r²SCAN", "program": "dft", "known_error": "On alloys and other crystals with few anions or none in our tests, it missed measured formation enthalpies by 0.05 eV per atom and volumes by 1.5% on average. Its competing phases and elements may have used any of our builds. Put on one zero, their energies agreed within 0.13 meV per atom in nine of ten, but about one magnetic run in fifty ended in another state."}, "notes": ["A learned potential took the relaxation's first steps, and DFT finished it. No distortion of lower symmetry was looked for, except any that an order of spins or orbitals brings, so the crystal may be unstable against one.", "The hull is built from a list of measured and predicted phases of these elements, in the same method. Most of those were relaxed by a learned potential and then loosely by DFT, which in a few left the potential's cell as it was.", "In our tests the cohesive energies of 22 transition metals missed by 0.4 eV per atom on average, and a compound carries its elements' errors in proportion.", "The states at the Fermi level are averaged over about 0.1 eV.", "A label such as La1 counts that element's sites, in the structure's order.", "The formation energy is relative to double hcp La, fcc Rh and α-Ga.", "Our list of phases has no other structure of this formula, so none was compared."], "values": {"formation_energy_eV_per_atom": -0.804, "energy_above_hull_meV_per_atom": 39, "cohesive_energy_eV_per_atom": 5.23, "band_gap_eV": 0.0, "states_at_fermi_level_per_eV_per_atom": 0.47, "unenhanced_sommerfeld_coefficient_mJ_per_K2_per_mol_of_atoms": 1.11, "density_g_per_cm3": 8.32, "volume_Å3_per_atom": 22.67, "magnetic_order": "none", "dimensions_of_bonding": 3, "is_polar": false, "nearest_neighbours_Å": {"Rh–Ga": 2.55, "La–Rh": 2.91}, "neighbours": {"La1": "7 Rh (1 at 3.06, 4 at 3.13 and 2 at 3.23 Å), 2 Ga at 3.47 Å and 6 La (2 at 3.58 and 4 at 3.84 Å)", "La2": "6 Rh at 2.91 to 3.20 Å, 3 Ga (2 at 3.39 and 1 at 3.60 Å) and 6 La at 3.58 to 3.96 Å", "Rh1": "7 La (4 at 2.91, 1 at 3.06 and 2 at 3.23 Å) and 2 Rh at 2.96 Å", "Rh2": "2 Ga at 2.55 Å (109° apart), 2 Rh at 2.95 and 2.96 Å and 6 La (1 at 2.99, 3 at 3.13 and 2 at 3.20 Å)", "Ga": "4 Rh at 2.55 Å and 6 La (4 at 3.39 and 2 at 3.47 Å)"}, "lowest_mixture_of_other_formulas": [{"formula": "LaRh", "space_group": "P6_3/mmc", "share_of_atoms": 0.571, "formation_energy_eV_per_atom": -0.812, "structure_is_from": "Alexandria"}, {"formula": "LaRhGa", "space_group": "Pnma", "share_of_atoms": 0.429, "formation_energy_eV_per_atom": -0.883, "structure_is_by_analogy": true}], "energy_above_that_mixture_meV_per_atom": 39}, "structure": {"cell": {"a": 4.154, "b": 11.058, "c": 13.818}, "sites": [["La", "4c", 0, 0.0277, 0.25], ["La", "8f", 0, 0.2974, 0.1069], ["Rh", "4c", 0, 0.7509, 0.25], ["Rh", "8f", 0, 0.4209, 0.5857], ["Ga", "4a", 0, 0, 0]], "relaxed_in": "r²SCAN", "before_relaxation": {"source": "a calculated one from the Alexandria database", "space_group": "Cmcm", "cell": {"a": 4.209, "b": 10.909, "c": 13.971}, "sites": [["La", "4c", 0, 0.0245, 0.25], ["La", "8f", 0, 0.297, 0.1063], ["Rh", "4c", 0, 0.7491, 0.25], ["Rh", "8f", 0, 0.4212, 0.587], ["Ga", "4a", 0, 0, 0]]}}, "notes_on_the_results": {"notes": ["No lower state came from starting with parallel or opposed spins."]}, "run_times": {"relaxation_and_ground_state": ["The learned potential PET-MAD, first guess at the structure, which DFT may not use (14 atoms): 11 s on 4 vCPUs (Intel Xeon).", "r²SCAN single point (14 atoms, 40 k-points, spin-polarised): 12 s on 16 vCPUs (AMD EPYC).", "r²SCAN single point, 11 runs: from 14 s (14 atoms, 120 k-points, light settings) to 3.2 min (28 atoms, 90 k-points, spin-polarised, light settings) on 4 vCPUs, summing to 13 min.", "r²SCAN relaxation (14 atoms, 180 k-points, 7 steps): 89 s on 4 vCPUs (Intel Xeon Platinum 8259CL).", "r²SCAN relaxation (14 atoms, 288 k-points, 6 steps): 31 s on 16 vCPUs (AMD EPYC).", "r²SCAN single point with band energies (14 atoms, 180 k-points, bands at 150 k-points): 28 s on 16 vCPUs (Intel Xeon).", "Together these used 76 vCPU-minutes."]}}